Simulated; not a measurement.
{"material": "amorphous Si₇₉Al₁₃P₈ oxide", "family": "silicate glasses and oxynitrides", "design": {"base": "Si", "second": "Al", "second_percent": 13, "third": "P", "third_percent": 8, "fourth": null, "fourth_percent": 0, "nitrogen": 0}, "nominal_atomic_percent": {"Al": 4.37, "O": 66.39, "P": 2.69, "Si": 26.55}, "method": "One cell of this glass, which learned potentials quenched from the melt and DFT then relaxed. One cell's values scatter about the glass's. Springs kept the hot anions from pairing. So fast a quench leaves more disorder than a real glass has, and the composition may really crystallise or unmix. VASP then calculated the cells in r²SCAN+rVV10 at one k-point, without spin. A cell counts as relaxed if no force is over 0.15 eV/Å. A learned potential proposes how the ions follow a strain or a field, and directions in which it slides are pinned. That can leave one cell's modulus a fifth too high. The moduli are Voigt's averages, an upper bound. Neighbours are counted within 1.32 times the cation's usual distance to its three nearest anions, and their means are over the cations. The mean bond length averages each kind of bond's median. The formation energy is from the elements' crystals and molecules, whose runs had their own cutoff and k-meshes, with no correction. The electrons' responses are plain r²SCAN's. The spectrum is of independent electrons on a finer mesh, with the empty bands raised by HSE06's shift. Tauc's line is fitted where α is 30,000 to 200,000 per cm, and no gap is given where it ends well below the cells' lowest transitions. The index is at 633 nm, from ε∞ in a finite field, with that spectrum's dispersion.", "check_against_measurements": {"summary": "Against measurements on dense films and bulk glasses of oxides and oxynitrides, this method's mean error, and its root-mean-square error in a change, were: density 1% low and 5% (45 cases); Young's modulus 18% low and 21% (29 cases); index 1% high and 3% (34 cases); dielectric constant κ 3% low and 37% (76 cases); Tauc gap 13% low and 23% (31 cases, and 1 with no value). Over amorphous materials of all sorts, they were 1% high and 2% for 50 bond lengths, and 1% high and 13% for 53 coordination numbers. No formation energy or thermal conductivity was compared.", "properties": {"density": {"bar": "met", "least_change_taken_as_resolved": "12%"}, "Young's modulus": {"bar": "missed, with an error in a change of 21% (23% among films), against a bar of 11% and 64% for predicting no change", "least_change_taken_as_resolved": "26%"}, "refractive index": {"bar": "missed, with an error in a change of 4.1% among films, against a bar of 3.5% and 19% for predicting no change", "least_change_taken_as_resolved": "7%"}, "dielectric constant κ": {"bar": "missed, with an error in a change of 37% (45% among films), against a bar of 15% and 90% for predicting no change", "least_change_taken_as_resolved": "57%"}, "Tauc gap": {"bar": "missed, with an error in a change of 23%, against a bar of 9% and 39% for predicting no change", "least_change_taken_as_resolved": "26%"}, "mean bond length": {"bar": "missed, with an error in a change of 2.7% among films, against a bar of 2% and 22% for predicting no change", "least_change_taken_as_resolved": "4%"}, "mean coordination number": {"bar": "missed, with an error in a change of 13% (15% among films), against a bar of 10% and 69% for predicting no change", "least_change_taken_as_resolved": "17%"}}}, "atoms_in_the_cell": {"Al": 4, "O": 65, "P": 2, "Si": 27}, "density_g_per_cm3": 2.505, "youngs_modulus_gpa": 85.992, "mean_coordination": 4.0, "mean_bond_length_angstrom": 1.633, "formation_energy_ev_per_atom": -2.929, "static_dielectric_constant": 4.491, "refractive_index": 1.525, "tauc_gap_ev": 7.311, "bulk_modulus_gpa": 47.846, "shear_modulus_gpa": 35.816, "electronic_dielectric_constant": 2.3, "hse06_gap_between_levels_at_gamma_ev": 6.042, "failures": [], "structure_from_the_learned_potential": {"cubic_cell_side_angstrom": 10.93, "positions_angstrom": {"Al": [[10.635, 1.316, 7.828], [2.259, 4.508, 9.683], [10.017, 2.899, 1.705], [6.971, 6.331, 4.163]], "O": [[7.554, 2.576, 2.706], [8.056, 10.659, 10.26], [3.236, 7.27, 3.087], [6.892, 6.23, 7.875], [10.567, 6.912, 2.464], [3.714, 10.538, 7.942], [6.409, 0.6, 3.68], [0.336, 0.48, 5.142], [9.254, 1.511, 0.923], [6.042, 3.975, 9.435], [2.436, 9.588, 9.967], [5.213, 3.004, 1.453], [3.796, 4.788, 2.225], [2.538, 7.889, 7.738], [3.381, 1.885, 6.447], [0.759, 0.735, 2.753], [6.532, 6.076, 10.875], [10.27, 2.737, 3.466], [9.726, 9.254, 5.419], [1.676, 5.089, 3.631], [7.585, 2.258, 5.294], [3.909, 8.058, 5.424], [2.883, 3.92, 8.199], [4.383, 6.27, 7.593], [2.967, 2.374, 2.194], [7.475, 3.48, 0.448], [9.774, 4.743, 1.208], [10.629, 5.593, 5.283], [1.37, 9.027, 5.738], [8.375, 7.17, 1.309], [8.333, 7.083, 5.239], [7.842, 8.662, 7.279], [10.629, 6.779, 10.766], [10.724, 10.487, 10.638], [1.805, 6.211, 1.247], [9.05, 0.557, 3.794], [5.82, 7.312, 3.346], [1.289, 1.94, 7.954], [5.169, 10.466, 10.097], [9.895, 2.322, 6.578], [8.213, 5.496, 3.253], [10.778, 10.508, 7.496], [5.894, 5.886, 5.411], [0.705, 2.77, 1.054], [2.883, 6.223, 9.612], [2.027, 6.371, 5.821], [5.332, 1.625, 8.147], [1.595, 3.74, 5.901], [0.509, 4.503, 9.838], [2.108, 0.425, 0.688], [8.421, 4.569, 6.117], [5.219, 0.056, 5.932], [4.709, 9.599, 3.642], [5.504, 3.997, 6.981], [9.439, 6.631, 7.512], [4.444, 8.186, 9.208], [7.042, 9.354, 4.915], [9.718, 1.539, 9.265], [7.653, 2.767, 7.838], [6.579, 8.887, 0.555], [8.724, 5.032, 9.803], [1.08, 8.771, 1.082], [3.22, 3.709, 0.05], [8.105, 7.766, 9.674], [6.443, 0.83, 0.932]], "P": [[3.552, 7.081, 8.58], [3.765, 3.453, 1.43]], "Si": [[8.468, 2.958, 6.455], [1.299, 10.072, 0.104], [1.575, 1.592, 1.66], [8.076, 7.313, 8.151], [10.2, 5.221, 10.49], [2.614, 5.873, 2.595], [7.192, 4.672, 10.331], [10.574, 1.186, 3.862], [3.915, 9.785, 9.347], [4.389, 0.814, 7.088], [6.591, 10.44, 10.91], [4.466, 8.002, 3.865], [1.248, 5.123, 5.191], [9.29, 5.904, 6.061], [5.794, 10.364, 4.571], [9.448, 0.614, 10.511], [0.112, 10.054, 6.006], [0.561, 7.262, 1.138], [9.2, 6.076, 2.156], [6.731, 2.357, 1.337], [5.722, 5.583, 6.937], [2.44, 7.889, 6.086], [6.101, 3.029, 8.117], [8.263, 8.723, 5.722], [7.73, 1.492, 3.899], [7.33, 7.509, 0.147], [2.263, 2.877, 7.143]]}}, "structure_relaxed_by_dft": {"cubic_cell_side_angstrom": 10.927, "positions_angstrom": {"Al": [[10.629, 1.316, 7.832], [2.269, 4.504, 9.685], [10.028, 2.908, 1.704], [6.968, 6.333, 4.148]], "O": [[7.541, 2.588, 2.71], [8.063, 10.658, 10.267], [3.226, 7.254, 3.103], [6.884, 6.233, 7.887], [10.569, 6.907, 2.469], [3.718, 10.522, 7.931], [6.407, 0.595, 3.67], [0.338, 0.48, 5.14], [9.253, 1.521, 0.932], [6.034, 3.983, 9.431], [2.445, 9.584, 9.967], [5.214, 3.009, 1.439], [3.8, 4.784, 2.226], [2.527, 7.868, 7.739], [3.371, 1.876, 6.439], [0.77, 0.745, 2.755], [6.528, 6.077, 10.881], [10.279, 2.75, 3.465], [9.718, 9.256, 5.416], [1.67, 5.066, 3.625], [7.582, 2.251, 5.301], [3.91, 8.062, 5.431], [2.892, 3.911, 8.199], [4.375, 6.262, 7.593], [2.979, 2.378, 2.192], [7.481, 3.481, 0.439], [9.775, 4.738, 1.2], [10.62, 5.584, 5.281], [1.363, 9.021, 5.74], [8.375, 7.167, 1.318], [8.333, 7.079, 5.235], [7.836, 8.661, 7.275], [10.622, 6.782, 10.763], [10.732, 10.5, 10.643], [1.802, 6.2, 1.243], [9.049, 0.573, 3.787], [5.816, 7.31, 3.327], [1.287, 1.933, 7.961], [5.179, 10.46, 10.087], [9.89, 2.315, 6.581], [8.212, 5.483, 3.255], [10.763, 10.51, 7.493], [5.897, 5.916, 5.411], [0.715, 2.767, 1.044], [2.89, 6.215, 9.613], [2.026, 6.366, 5.807], [5.317, 1.63, 8.145], [1.585, 3.738, 5.913], [0.518, 4.512, 9.824], [2.124, 0.42, 0.692], [8.414, 4.565, 6.131], [5.225, 0.063, 5.924], [4.692, 9.597, 3.638], [5.513, 4.001, 6.967], [9.436, 6.631, 7.514], [4.444, 8.177, 9.193], [7.029, 9.344, 4.909], [9.713, 1.547, 9.266], [7.645, 2.758, 7.846], [6.58, 8.893, 0.572], [8.723, 5.036, 9.792], [1.083, 8.767, 1.081], [3.222, 3.706, 0.053], [8.1, 7.766, 9.681], [6.443, 0.839, 0.928]], "P": [[3.55, 7.071, 8.577], [3.772, 3.458, 1.427]], "Si": [[8.461, 2.954, 6.464], [1.307, 10.068, 0.105], [1.591, 1.593, 1.655], [8.071, 7.315, 8.155], [10.2, 5.223, 10.481], [2.609, 5.862, 2.595], [7.189, 4.678, 10.324], [10.577, 1.194, 3.861], [3.922, 9.779, 9.341], [4.386, 0.809, 7.081], [6.594, 10.44, 10.913], [4.462, 7.994, 3.865], [1.241, 5.114, 5.185], [9.282, 5.901, 6.062], [5.785, 10.359, 4.561], [9.45, 0.622, 10.516], [0.108, 10.05, 6.003], [0.561, 7.257, 1.139], [9.201, 6.067, 2.159], [6.734, 2.367, 1.332], [5.72, 5.592, 6.935], [2.437, 7.883, 6.085], [6.09, 3.033, 8.115], [8.254, 8.719, 5.716], [7.72, 1.497, 3.898], [7.326, 7.511, 0.16], [2.261, 2.872, 7.146]]}}, "run_times": ["melt and quench on the learned potential PET-MAD-S 1.6 (with VASP's single points, to correct its pressure), 6 runs (98 to 104 atoms): 7,483 to 10,405 s each on 4 vCPUs (AMD EPYC).", "r²SCAN+rVV10 relaxation in VASP, 6 runs (98 to 104 atoms): 229 to 712 s each on 16 vCPUs (AMD EPYC, Intel Xeon).", "r²SCAN response to a field in VASP, 4 runs (98 to 104 atoms): 1,008 to 1,973 s each on 16 vCPUs (AMD EPYC).", "r²SCAN response to a field in VASP (again, by damped steps, as the Born charges had missed their sum rule), 3 runs (98 to 104 atoms): 1,876 to 5,935 s each on 16 vCPUs (AMD EPYC).", "r²SCAN+rVV10 force constants in VASP, 4 runs (98 to 104 atoms): 427 to 773 s each on 16 vCPUs (AMD EPYC, Intel Xeon).", "r²SCAN+rVV10 elastic constants in VASP, 6 runs (98 to 104 atoms): 957 to 1,142 s each on 16 vCPUs (AMD EPYC, Intel Xeon).", "HSE06 levels in VASP, 4 runs (98 to 104 atoms): 97 to 270 s each on 16 vCPUs (AMD EPYC, Intel Xeon).", "r²SCAN optical spectrum in VASP, 4 runs (98 to 104 atoms): 408 to 690 s each on 16 vCPUs (AMD EPYC, Intel Xeon)."]}